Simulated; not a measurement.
{"formula": "LiTaO3", "space_group": "R3c", "property": "a dopant's or impurity's charge states, levels and formation energy", "of": {"defect": "interstitial Cl"}, "series": ["Guests between the atoms in LiTaO3 (R3c)", "Cl between the atoms in different crystals"], "results": {"r²SCAN": {"method": {"name": "r²SCAN supercell at one k-point, searched from several starting structures in PBEsol, with more supplied afterwards, corrected for its size, and set against HSE06's band edges, with the energies of the states that are stable or nearly so from a larger supercell of 190 atoms", "program": "VASP 6.6.1 for the supercells and the alignment of the band edges, and our DFT code for the host's permittivities, gap in HSE06 and competing phases, with our own scripts for the search, the relaxations and the size correction", "known_error": "As it's run here, against 10 measured levels of interstitials (all in Si or Ge), this method was 0.08 eV off on average, or 7% of the gap (18% at worst), where guessing mid-gap is 27% off. Any that it didn't find in the gap (2) count as at its edge. That passed our mark. The tests of the method as it's run here weren't blind: the calculation, and our rules for which values count, were refined after results on those cases had been seen, though nothing was fitted to them. Formation energies were checked only for 8 interstitial 3d metals in Si, and were 0.43 eV (16%) from measured ones on average, and mostly too low.", "formation_energies": "They are VASP's, all lowered by 0.08 eV, which is our DFT code's difference from it on single points at a charge of −1, each with its own elements. That is because VASP's PAW files here are lighter. At a charge of +5 the shifted energy still lies about 0.12 eV above our DFT code's."}, "values": {"host_band_gap_in_HSE06_eV": 5.44, "stable_charges": [5, 3, 1, -1], "further_charges_may_be_stable": true, "transition_levels": [{"charges": "+5/+3", "above_valence_band_eV": 1.74, "below_conduction_band_eV": 3.7}, {"charges": "+3/+1", "above_valence_band_eV": 1.86, "below_conduction_band_eV": 3.57}, {"charges": "+1/-1", "above_valence_band_eV": 2.68, "below_conduction_band_eV": 2.76}], "formation_energy_with_fermi_level_at_valence_band_top_eV": {"+5": -4.51, "+4": -1.96, "+3": -1.03, "+2": 0.85, "+1": 2.7, "0": 5.85, "-1": 8.06}, "formation_energy_with_fermi_level_in_mid_gap_eV": 5.34, "growth_for_these_energies": {"favours_the_defect": "most", "chemical_potentials_from_elements_at_0_K_eV": {"Cl": -1.2}, "in_equilibrium_with": ["Cl₂ gas at 1000 K and 1 bar"]}, "capture_of_a_carrier": {"charge_before": 0, "captures": "electron", "zero_phonon_line_eV": 3.23, "relaxation_energy_eV": 1.79, "mean_phonon_energy_meV": 48, "huang_rhys_factor": 36.8, "classical_barrier_to_nonradiative_capture_eV": 0.29, "emission_peak_if_radiative_eV": 1.44, "emission_width_at_300_K_eV": 0.81}}, "bader_charges": {"method": "Bader's partition of r²SCAN's density in our DFT code, on VASP's structures and spins, in units of e. They are usually much smaller than formal charges.", "by_the_cell's_charge": {"+5": {"guest": 2.11, "nearest_neighbours": [{"element": "O", "count": 3, "mean_charge": -0.98, "in_the_perfect_crystal": -1.32}]}, "+3": {"guest": 1.01, "nearest_neighbours": [{"element": "O", "count": 2, "mean_charge": -0.92, "in_the_perfect_crystal": -1.32}]}, "+1": {"guest": 0.2, "nearest_neighbours": [{"element": "O", "count": 2, "mean_charge": -1.1, "in_the_perfect_crystal": -1.32}]}, "−1": {"guest": -0.66, "nearest_neighbours": [{"element": "Li", "count": 1, "mean_charge": 0.88, "in_the_perfect_crystal": 0.91}, {"element": "Ta", "count": 3, "mean_charge": 3.01, "in_the_perfect_crystal": 3.05}, {"element": "O", "count": 2, "mean_charge": -1.3, "in_the_perfect_crystal": -1.32}]}}}, "second_code": {"method": "Our DFT code repeated the stable states in r²SCAN as single points on VASP's structures and spins, with its own PAW files and its own energies of the elements. It then searched each for a lower electronic state, with the spin free and the atoms held. The structures, the band edges, any change in a larger supercell and any hydrogen-like estimate are taken from the first calculation, so those aren't checked.", "levels_above_valence_band": {"(+5/+3)": {"VASP_eV": 1.74, "dft_eV": 1.82, "difference_as_percent_of_the_gap": 1.4}, "(+3/+1)": {"VASP_eV": 1.86, "dft_eV": 1.87, "difference_as_percent_of_the_gap": 0.1}, "(+1/−1)": {"VASP_eV": 2.68, "dft_eV": 2.66, "difference_as_percent_of_the_gap": -0.4}}, "formation_energy_from_the_elements_in_mid_gap": {"VASP_eV": 4.22, "dft_eV": 4.14, "difference_as_percent": -1.8}, "search_by_charge": {"+5": "It found no state more than 0.05 eV lower.", "+3": "It found no state more than 0.05 eV lower.", "+1": "It found no state more than 0.05 eV lower.", "−1": "It found no state more than 0.05 eV lower."}}, "g0w0": {"method": "Our DFT code ran G₀W₀ from r²SCAN, without spin–orbit coupling, on the host's own cell, with a k-mesh of 3×3×3, and on the defect's closed shells, with the supercell's 80 sites and one k-point. A closed shell's quasiparticle gives the level with the atoms held, and our own code corrects that for the cell's size, taking its charge as a point. VASP's energy of the relaxation that follows is added where an electron leaves, and subtracted where one arrives. A level that takes several electrons at once is the mean of its steps. These levels weren't converged in the cell's size or checked against measurements, and a d or f level can depend strongly on the functional from which G₀W₀ starts.", "host's_gap_eV": 5.8, "levels": {"(+3/+1)": {"r²SCAN's_level_as_percent_of_HSE06's_gap": 34, "G₀W₀'s_level_above_its_valence_band_eV": 1.87, "as_percent_of_its_gap": 32, "steps": [{"from_charge": 3, "to_charge": 2, "G₀W₀'s_level_with_the_atoms_held_eV": 4.66, "r²SCAN's_relaxation_energy_eV": 2.58, "change_in_a_larger_supercell_eV": -0.01}, {"from_charge": 1, "to_charge": 2, "G₀W₀'s_level_with_the_atoms_held_eV": 0.47, "r²SCAN's_relaxation_energy_eV": 1.26, "change_in_a_larger_supercell_eV": -0.05}]}, "(+1/−1)": {"r²SCAN's_level_as_percent_of_HSE06's_gap": 49, "doubt": "Our DFT code warned of this quasiparticle, or it mixes several of r²SCAN's orbitals.", "G₀W₀'s_level_above_its_valence_band_eV": 2.83, "as_percent_of_its_gap": 49, "steps": [{"from_charge": 1, "to_charge": 0, "G₀W₀'s_level_with_the_atoms_held_eV": 5.64, "r²SCAN's_relaxation_energy_eV": 2.05, "change_in_a_larger_supercell_eV": -0.05}, {"from_charge": -1, "to_charge": 0, "G₀W₀'s_level_with_the_atoms_held_eV": 0.98, "r²SCAN's_relaxation_energy_eV": 1.11, "change_in_a_larger_supercell_eV": 0.03}]}}}}, "HSE06": {"method": {"name": "HSE06 supercell at one k-point, with the atoms relaxed from where r²SCAN left them after a search in PBEsol, and also from where the other hybrid did, and from the structures that were supplied afterwards, and corrected for its size, with r²SCAN's changes of energy in a larger supercell of 190 atoms", "program": "Our DFT code, after the semilocal runs in VASP 6.6.1, with our own scripts for the search, the relaxations and the size correction", "known_error": "As it's run here, against 9 measured levels of interstitials (all in Si or Ge), this method was 0.13 eV off on average, or 12% of the gap (28% at worst), where guessing mid-gap is 26% off. Any that it didn't find in the gap (2) count as at its edge. That missed our pass mark, since it lacked over a fifth of the levels. It gave no value for 1 more. The tests of the method as it's run here weren't blind: the calculation, and our rules for which values count, were refined after results on those cases had been seen, though nothing was fitted to them."}, "values": {"host_band_gap_eV": 5.43, "stable_charges": [5, 1, -1], "further_charges_may_be_stable": true, "transition_levels": [{"charges": "+5/+1", "above_valence_band_eV": 1.93, "below_conduction_band_eV": 3.5}, {"charges": "+1/-1", "above_valence_band_eV": 2.72, "below_conduction_band_eV": 2.71}]}}, "DD-RSH-CAM": {"method": {"name": "DD-RSH-CAM supercell at one k-point, with the atoms relaxed from where r²SCAN left them after a search in PBEsol, and from the structures that were supplied afterwards, and corrected for its size, with r²SCAN's changes of energy in a larger supercell of 190 atoms", "program": "Our DFT code, after the semilocal runs in VASP 6.6.1, with our own scripts for the search, the relaxations and the size correction", "known_error": "As it's run here, against 9 measured levels of interstitials (all in Si or Ge), this method was 0.23 eV off on average, or 20% of the gap (54% at worst), and mostly too high, where guessing mid-gap is 26% off. Any that it didn't find in the gap (2) count as at its edge. That missed our pass mark, since it lacked over a fifth of the levels. It gave no value for 1 more. The tests of the method as it's run here weren't blind: the calculation, and our rules for which values count, were refined after results on those cases had been seen, though nothing was fitted to them."}, "values": {"host_band_gap_eV": 6.54, "stable_charges": [5, 1, -1], "further_charges_may_be_stable": true, "transition_levels": [{"charges": "+5/+1", "above_valence_band_eV": 2.74, "below_conduction_band_eV": 3.8}, {"charges": "+1/-1", "above_valence_band_eV": 3.46, "below_conduction_band_eV": 3.09}]}}}, "agreement": "The functionals r²SCAN, HSE06 and DD-RSH-CAM agree that this defect can turn positive (a donor level) or negative (an acceptor level), but not on its charges: in r²SCAN it is stable at a charge of +5, +3, +1 and −1; in HSE06 and DD-RSH-CAM at +5, +1 and −1. A level counts here however deep it is, and needn't dope the crystal. Further charges may be stable in each. Of the levels that can be compared, (+5/+1) differs most: HSE06 and DD-RSH-CAM put it 36% and 42% of the way up their gaps, and differ by 6% of the gap. These results aren't independent: they share the structures that were supplied, the hybrids otherwise start from r²SCAN's structures and spins, or from each other's, and try no other charge, and r²SCAN takes HSE06's band edges.", "formation_energy_from_the_elements_in_mid_gap": {"about": "The guest comes from its element at 0 K, and any atom that it replaces returns to its own, so no compound limits their chemical potentials. The Fermi level is in the middle of HSE06's gap, and each method has its own lowest charge there. The elements have r²SCAN's structures and magnetic orders in each method, but for weak moments and moves worth under 0.05 eV, and any change that r²SCAN found in a larger supercell is added in each. Unless it's noted otherwise, the r²SCAN and rev-vdW-DF2 values are VASP's, shifted by our DFT code's difference from it on single points in r²SCAN. The HSE06 value comes from the same code and supercells as its levels, with no dispersion forces. The rev-vdW-DF2 value comes from single points in VASP on r²SCAN's structures and spins, at each charge within 0.5 eV of the lowest in r²SCAN. HSE06's and rev-vdW-DF2's formation energies haven't been checked against measurements. The charge in mid-gap is −1 in r²SCAN, +1 in HSE06, −1 in rev-vdW-DF2.", "r²SCAN": {"program": "VASP, shifted towards our DFT code", "charge": -1, "energy_eV": 4.14}, "HSE06": {"program": "our DFT code", "charge": 1, "energy_eV": 4.39, "by_charge_with_fermi_level_at_valence_band_top_eV": {"+5": -6.03, "+1": 1.67, "−1": 7.1}}, "rev-vdW-DF2": {"program": "VASP, shifted towards our DFT code", "charge": -1, "energy_eV": 3.79}, "agreement": {"on_the_sign": "they agree", "spread_eV": 0.6, "spread_as_percent_of_the_mean_size": 15}}, "explaining_quantities": {"about": "These are for the first supercell, and the charges that came out stable, except those whose energy is only an estimate. Each functional relaxes from the last one's structure, and stops once it's predicted to gain under 8 meV more (16 in r²SCAN, after its first step), so distances may be a few hundredths of an Å off its own minimum, or still the last one's. One k-point can split bonds that should be equal, by as much as 6% for a soft centre in a narrow gap, and so a splitting of that size doesn't show a real distortion. A guest's move off its site may be false too. Orbitals are Kohn–Sham ones at the supercell's one k-point, which misses the band edges, and count from that functional's own valence-band top with no correction for the cell's charge, so they aren't transition levels. The nearest atoms needn't all be bonded.", "host_band_edges_on_r²SCAN's_structure_with_the_mean_potentials_aligned": {"r²SCAN": {"valence_band_top_eV": 0.0, "conduction_band_bottom_eV": 4.33}, "HSE06": {"valence_band_top_eV": -0.72, "conduction_band_bottom_eV": 4.71}}, "host_static_permittivity_in_r²SCAN_principal_values": [34.2, 39.5, 39.5], "r²SCAN": {"moments_and_shares": "within VASP's atomic spheres", "by_charge": {"+5": {"nearest_atoms_Å": {"O": [1.5, 1.5, 1.5, 2.65]}, "largest_move_of_a_host_atom_Å": 1.88, "the_cell's_moment_μB": 0, "highest_filled_orbital": {"eV": -0.06, "percent_on_the_guest": 0}, "lowest_empty_orbital": {"eV": 4.2, "percent_on_the_guest": 0}}, "+3": {"nearest_atoms_Å": {"O": [1.63, 1.65, 2.35, 2.79]}, "largest_move_of_a_host_atom_Å": 3.04, "the_cell's_moment_μB": 0, "highest_filled_orbital": {"eV": 0.15, "percent_on_the_guest": 29}, "lowest_empty_orbital": {"eV": 3.28, "percent_on_the_guest": 37}}, "+1": {"nearest_atoms_Å": {"O": [1.84, 1.94, 2.7], "Ta": [2.56]}, "largest_move_of_a_host_atom_Å": 3.04, "the_cell's_moment_μB": 0, "highest_filled_orbital": {"eV": 0.58, "percent_on_the_guest": 33}, "lowest_empty_orbital": {"eV": 4.27, "percent_on_the_guest": 11}}, "-1": {"nearest_atoms_Å": {"Li": [2.12], "Ta": [2.43, 2.51], "O": [2.45, 2.57, 2.63]}, "largest_move_of_a_host_atom_Å": 1.54, "the_cell's_moment_μB": 0, "highest_filled_orbital": {"eV": 0.91, "percent_on_the_guest": 20}, "lowest_empty_orbital": {"eV": 4.28, "percent_on_the_guest": 0}}}}, "HSE06": {"moments_and_shares": "Hirshfeld's and Voronoi's, in our DFT code", "by_charge": {"+5": {"nearest_atoms_Å": {"O": [1.48, 1.48, 1.48, 2.66]}, "largest_move_of_a_host_atom_Å": 1.88, "the_cell's_moment_μB": 0, "highest_filled_orbital": {"eV": -0.07, "percent_on_the_guest": 1}, "lowest_empty_orbital": {"eV": 5.36, "percent_on_the_guest": 0}}, "+1": {"nearest_atoms_Å": {"O": [1.69, 2.2, 2.73], "Ta": [2.62]}, "largest_move_of_a_host_atom_Å": 3.05, "the_cell's_moment_μB": 0, "highest_filled_orbital": {"eV": 0.71, "percent_on_the_guest": 35}, "lowest_empty_orbital": {"eV": 5.37, "percent_on_the_guest": 1}}, "-1": {"nearest_atoms_Å": {"Li": [2.11], "O": [2.42, 2.57, 2.63], "Ta": [2.43, 2.5]}, "largest_move_of_a_host_atom_Å": 1.51, "the_cell's_moment_μB": 0, "highest_filled_orbital": {"eV": 0.96, "percent_on_the_guest": 23}, "lowest_empty_orbital": {"eV": 5.43, "percent_on_the_guest": 0}}}}, "DD-RSH-CAM": {"moments_and_shares": "Hirshfeld's and Voronoi's, in our DFT code", "by_charge": {"+5": {"nearest_atoms_Å": {"O": [1.46, 1.46, 1.46, 2.68]}, "largest_move_of_a_host_atom_Å": 1.89, "the_cell's_moment_μB": 0, "highest_filled_orbital": {"eV": -0.06, "percent_on_the_guest": 2}, "lowest_empty_orbital": {"eV": 6.51, "percent_on_the_guest": 0}}, "+1": {"nearest_atoms_Å": {"O": [1.65, 2.31, 2.73], "Ta": [2.68]}, "largest_move_of_a_host_atom_Å": 3.06, "the_cell's_moment_μB": 0, "highest_filled_orbital": {"eV": 0.9, "percent_on_the_guest": 40}, "lowest_empty_orbital": {"eV": 6.49, "percent_on_the_guest": 1}}, "-1": {"nearest_atoms_Å": {"Li": [2.11], "O": [2.42, 2.59, 2.63], "Ta": [2.45, 2.52]}, "largest_move_of_a_host_atom_Å": 1.45, "the_cell's_moment_μB": 0, "highest_filled_orbital": {"eV": 1.0, "percent_on_the_guest": 27}, "lowest_empty_orbital": {"eV": 6.54, "percent_on_the_guest": 0}}}}}, "structure": {"host": {"relaxed_in": "r²SCAN", "relaxed_by": "our DFT code", "cell": {"a": 5.137, "c": 13.801}, "sites": [["Li", "6a", 0, 0, 0], ["Ta", "6a", 0, 0, 0.2171], ["O", "18b", 0.0471, 0.3436, 0.286]], "starting_structure": "a measured one from the Crystallography Open Database"}, "defect_in_r²SCAN": {"supercell_vectors_Å": [[5.137, -8.898, 0.0], [-5.137, -8.898, 0.0], [-5.137, -2.966, -9.201]], "the_16_nearest_atoms_from_the_guest_by_charge_Å": {"+5": [["O", 0.7, 1.2, -0.55], ["O", -1.39, 0.01, -0.55], ["O", 0.69, -1.22, -0.54], ["O", -1.01, -1.38, 2.03], ["O", 1.7, -0.18, 2.03], ["O", -0.7, 1.57, 2.03], ["Ta", 0.0, 0.0, 2.84], ["Li", -2.55, -1.55, 0.34], ["Li", 2.62, -1.43, 0.35], ["Li", -0.06, 2.99, 0.35], ["Li", 0.0, -0.01, -3.02], ["O", -0.94, -1.72, -2.7], ["O", 1.96, 0.05, -2.71], ["O", -1.02, 1.67, -2.71], ["Ta", 2.76, 1.46, -1.5], ["Ta", -2.65, 1.67, -1.5]], "+3": [["O", -0.77, 1.44, 0.05], ["O", 1.64, 0.07, -0.06], ["O", -1.17, -2.04, -0.05], ["O", 0.92, 1.2, 2.35], ["O", 0.59, 1.46, -2.35], ["O", 0.55, -1.61, 2.31], ["O", 0.93, -1.41, -2.33], ["O", -1.75, -0.03, 2.32], ["O", -1.72, -0.3, -2.36], ["O", -3.14, -0.11, -0.02], ["O", 1.61, 2.71, -0.01], ["O", 1.44, -2.85, -0.04], ["Ta", 0.1, 3.03, -1.13], ["Ta", 2.54, 1.49, 1.39], ["Ta", 2.54, -1.72, -1.14], ["Ta", -2.73, 1.34, 1.36]], "+1": [["O", -1.45, 1.13, -0.13], ["O", 1.85, -0.57, 0.07], ["Ta", -0.02, 2.36, -0.98], ["O", 0.55, 1.03, -2.44], ["O", -1.23, -2.45, 0.01], ["O", 1.59, 2.25, 0.06], ["O", 0.89, 0.77, 2.5], ["Ta", 2.46, 0.95, 1.45], ["O", -1.8, -0.75, -2.29], ["O", -1.83, -0.48, 2.37], ["O", 0.86, -1.88, -2.26], ["Li", 2.48, 0.87, -1.67], ["O", 0.48, -2.04, 2.35], ["Ta", -2.83, 0.87, 1.4], ["Ta", -0.13, -0.58, -3.28], ["Li", -2.75, 0.93, -1.64]], "-1": [["Li", 1.66, -0.35, 1.28], ["Ta", -1.6, -1.74, -0.56], ["O", -2.03, -0.75, 1.15], ["Ta", -1.46, 1.14, 1.7], ["O", -0.01, -1.6, -2.01], ["O", 0.5, 1.46, -2.13], ["O", -0.5, 2.59, 0.5], ["O", 2.22, 1.46, 0.39], ["O", 2.06, -1.97, 0.4], ["O", 0.21, 1.04, 2.75], ["Ta", 1.07, 2.7, -0.56], ["Li", -1.47, 1.25, -2.25], ["Ta", 1.1, -0.26, -2.86], ["O", -0.48, -3.02, 0.38], ["O", -2.44, -0.41, -1.85], ["O", 0.52, -1.65, 2.67]]}}}, "notes": {"on all the methods": ["Charges from +5 to −1 were calculated, in a supercell of 80 atoms whose images lie 10.3 Å apart. There, at one mean-value k-point, away from Γ, VASP relaxed 135 defect structures with PBEsol, and then, with r²SCAN, the best at each charge that the defect held. A relaxation stops, often at its first step in the second functional, once it is predicted to gain under 4 meV more in the first or 8 meV in the second (16 after its first step), and that gain is counted. One that runs out of steps may have up to 50 meV left. The size correction (after Kumagai and Oba) uses a static permittivity of 34 to 39 by axis. Of the structures in PBEsol, 76 began from random places, at charges of +5, +4, +3, +2, +1, 0 and −1, and one of these came to no usable end. Where PBEsol left other forms near the best there, the lowest few were relaxed in r²SCAN too. Last, 13 in PBEsol began from the best structure of a nearby charge, which led to a lower state at a charge of +5 and +1. That stage, with its finds carried to nearby charges, lowered the first supercell's own state by 0.07 eV at +5, 0.10 eV at +1, 0.06 eV at 0 and 0.13 eV at −1. Since the first supercell's size can decide between close structures, two more of them, at charges of +5 and −1, were relaxed in r²SCAN in a larger one too. No clearly lower state came of that. After all that, one more structure was supplied, since other runs of ours suggested a lower state or a further stable charge. At +5 there was one that we had reached by relaxations, at this charge or others, from a starting structure with the guest in a host atom's place and that atom beside it. That one was relaxed in r²SCAN in the first supercell and, if it was sound there, in the larger one, which decides. That lowered r²SCAN's own state by 1.11 eV at +5. Each form that we had reached so was also tried in PBEsol at any nearby charge where it seemed promising, and only the best were supplied.", "But for what was supplied, only its likeliest places and some random ones were calculated, so a lower one may have been missed.", "A guest that takes a host atom's site, and leaves that atom between the others, can count as this defect too, but the search often misses such forms. The values aren't compared with those of the two as separate defects, which may cost less.", "Only the nearest neighbours are listed, so longer bonds may be left out.", "Every value leaves out spin–orbit coupling, which in r²SCAN narrows the host's gap by 0.12 eV (3%).", "The host was relaxed with its symmetry kept. On a coarser k-mesh that both codes took, VASP's gap with the supercell's PAW files differs from our DFT code's in HSE06 by −0.098 eV (−1.8%), and in DD-RSH-CAM by −0.198 eV (−3.0%). The conduction-band bottom is set by our DFT code's gap, so depths below it from VASP's cells would change by as much against VASP's own.", "DD-RSH-CAM's share of exact exchange comes from the electronic permittivity in r²SCAN, and wasn't made self-consistent. Fitted to the screening in the random-phase approximation on r²SCAN's bands, its inverse range is 1.42 Å⁻¹.", "The search can still miss a lower structure. In 91 settled defects of a random sample, twelve further random starting structures at each charge that they held lowered the least energy at some Fermi level by over 0.1 eV in 11, in r²SCAN's first supercell. The median of those falls was 0.4 eV (17% of the gap), and the largest 1.9 eV. Counting unstable charges too, 27 of 424 states fell by over 0.1 eV. This record's values include no such further random structures.", "At a charge of +5, +1, 0 and −1, the search's last stage replaced its earlier state, for a gain of under 0.5 eV. That earlier state could still be the lower in a larger supercell or a hybrid.", "To scale any error here, 0.1 eV is 1.8% of this crystal's gap in HSE06. The tests and other runs of ours that the methods' notes cite mostly used earlier builds of the programs."], "on r²SCAN": ["Aligned by the mean electrostatic potential, HSE06's valence-band top lies 0.72 eV below r²SCAN's, and its conduction-band bottom 0.38 eV above r²SCAN's, whose gap is 4.33 eV with the supercell's settings. Unless it is said below, a deep level stays put while those edges move, so its depth changes by that edge's shift.", "With r²SCAN, VASP also relaxed the states that are stable or nearly so in a larger supercell, of 190 atoms whose images lie 13.7 Å apart, and corrected them likewise. That changed their energies by −0.06 eV at +5, +0.01 eV at +4, −0.01 eV at +3, −0.02 eV at +2, −0.07 eV at +1, −0.12 eV at 0 and −0.09 eV at −1. The results include those changes, while the structures and the relaxation that follows a capture are the first cell's. Any other charge takes the change of the nearest one that was repeated. Counting from the valence-band top, the first cell alone gave (+5/+3) at 1.71 eV; (+3/+2) at 1.88 eV; (+2/+1) at 1.90 eV; (+1/−1) at 2.69 eV.", "The level (+5/+3) takes more than one electron at once (negative U), and there the charge +4 lies 0.80 eV higher. The level (+3/+1) takes more than one electron at once, but there the charge +2 lies 0.01 eV higher, so near that a negative U isn't shown. The level (+1/−1) takes more than one electron at once (negative U), and there the charge 0 lies 0.47 eV higher.", "At a charge of −1, it has 1 Li at 2.12 Å, 3 Ta at 2.43 to 2.95 Å and 2 O at 2.45 to 2.57 Å, and one O atom has moved 1.5 Å away from it. At a charge of +1, it has 2 O at 1.84 to 1.94 Å, and one Li atom has moved 3.0 Å away from it. At a charge of +3, it has 2 O at 1.64 Å, and one Li atom has moved 3.0 Å away from it. At a charge of +5, it has 3 O at 1.50 Å, and one Ta atom has moved 1.9 Å away from it.", "From its element at 0 K, whatever else that would form, it costs 1.20 eV less.", "At a charge of 0 the defect can capture an electron from the conduction-band bottom, which frees 3.23 eV. The atoms then move, by 5.1 amu^½ Å in mass-weighted distance, and give 1.79 eV to phonons, so the emission peaks at 1.44 eV. Of that relaxation, 0.38 eV is the correction for the cell's size, mostly for the ions' polarisation beyond it. The motion and its forces are only those within the cell. By the forces that set off that motion, the phonons' mean energy is 48 meV, and so the Huang–Rhys factor is 37. That makes the band 0.69 eV wide at half its height in the cold, and 0.81 eV at 300 K. The two states' parabolas cross 0.29 eV up, which is the classical barrier to capture without light. Any error in HSE06's gap passes into these energies. This capture is at the level (0/−1), 2.21 eV above the valence-band top and 3.23 eV below the conduction-band bottom. That isn't among the levels above, since the state at a charge of 0 misses being stable by 0.47 eV where it comes nearest. In that state, with one unpaired electron and 81% of the atoms' spin on one O and one Cl, it has 2 Li at 2.14 to 2.51 Å, 3 O at 2.15 to 2.59 Å and 2 Ta at 2.45 to 2.62 Å, and one O atom has moved 1.3 Å away from it. Stiff modes rule the phonons' mean energy, so the Huang–Rhys factor is a lower bound. In our tests of an earlier version of this method in GaN, emission peaks were 0.15 to 0.9 eV too low, or 4 to 26% of its gap.", "At a charge of +5 the correction for the cell's size is 2.2 eV. It takes the charge as a point, and hasn't been tested here at so high a charge, so what rests on that state is less sure than usual. The study stops at a charge of +5, though the defect may have more electrons to lose. So a level may be missing, and the formation energy too high where the Fermi level is low.", "Cl₂ is taken as no richer than at 1000 K and 1 bar, and all else is at 0 K. With the Fermi level less than 0.90 eV above the valence-band top its energy is below zero, so it would form until it had pushed the Fermi level back.", "The size correction reaches 2.2 eV in the first supercell, so the energy at a charge of +5 and +4 is less sure. In such a compound of Ta, HSE06's gap may be too wide as well as too narrow, and the levels' depths err with it. The edges' error also passes into the formation energies of charged states, and of those with a shallow or localised carrier.", "The chemical potentials rest on energies at 0 K in r²SCAN, by our DFT code, of the elements, the host and any competing phases, each relaxed within its symmetry and searched for lower magnetic states in small cells. Those phases were picked from lists of known and predicted crystals by earlier calculations and learned potentials' estimates, so one may have been missed. Unmeasured cells that seem to be only the host with a little of the guest weren't counted.", "At a charge of +1 and +3 it has pushed one Li so far that it may have taken that atom's site, and left that atom as the interstitial. The two may then cost less apart."], "on HSE06": ["Our DFT code then relaxed the perfect cell and nine of the defect's structures in HSE06, on the same lattice. The perfect cell's atoms moved by up to 0.02 Å, which gained 0.08 eV, and the defect's structures were given the same moves beforehand. The valence-band top and the gap of 5.43 eV are HSE06's by our DFT code for the crystal's own cell, whose atoms were relaxed likewise, but on a k-mesh and with its symmetry kept. That narrowed the gap by 0.01 eV.", "At each structure's end our DFT code searched for a lower electronic state, with the net spin free. The atoms were held in that search, so it can miss a state that is lower only once they have moved. For the states that count it found none more than 0.03 eV lower.", "At a charge of +4 the defect was also relaxed from the structure and spin that it has in DD-RSH-CAM, which gave no clearly lower state that it holds tightly. Last, this hybrid relaxed the defect straight from each supplied structure. At +5 that gave the state that counts, whose gain on relaxing is from there.", "With r²SCAN, VASP also relaxed the states that are stable or nearly so in a larger supercell, of 190 atoms whose images lie 13.7 Å apart, and corrected them likewise. That changed their energies by −0.06 eV at +5, +0.01 eV at +4, −0.01 eV at +3, −0.02 eV at +2, −0.07 eV at +1, −0.12 eV at 0 and −0.09 eV at −1. HSE06 wasn't run in that cell, and its energies at those charges are given the same changes. Any other charge takes the change of the nearest one that was repeated.", "As the Fermi level rises through the gap, the defect's charge goes from +5 to +1, then −1. (+5/+1) lies 1.93 eV above the valence-band top and 3.50 eV below the conduction-band bottom. It takes more than one electron at once (negative U), and there the charge +4 lies 1.14 eV higher, +3 lies 0.02 eV higher and +2 lies 0.23 eV higher. (+1/−1) lies 2.72 eV above the valence-band top and 2.71 eV below the conduction-band bottom. It takes more than one electron at once (negative U), and there the charge 0 lies 0.55 eV higher.", "Counting from the valence-band top, the study from r²SCAN's energies, in HSE06's gap of 5.44 eV on r²SCAN's structure, has (+5/+3) at 1.74 eV; (+3/+1) at 1.86 eV; (+1/−1) at 2.68 eV.", "At a charge of −1, it has 1 Li at 2.11 Å, 2 O at 2.42 to 2.57 Å and 3 Ta at 2.43 to 2.95 Å, and one O atom has moved 1.5 Å away from it. At a charge of +1, it has 1 O at 1.69 Å, and one Li atom has moved 3.1 Å away from it. At a charge of +5, it has 3 O at 1.48 Å, and one Ta atom has moved 1.9 Å away from it.", "At a charge of +3 it can rearrange, but the best such structure that was found misses being stable by 0.02 eV where it comes nearest: it has 2 O at 1.59 Å, and one Li atom has moved 3.0 Å away from it.", "The defect's own relaxation in HSE06 gained 0.04 eV at +5, 0.09 eV at +4, 0.10 eV at +3, 0.08 eV at +2, 0.12 eV at +1, 0.04 eV at 0 and 0.03 eV at −1.", "At a charge of +5 the correction for the cell's size is 1.0 eV. It takes the charge as a point, and hasn't been tested here at so high a charge, so what rests on that state is less sure than usual. The study stops at a charge of +5, though the defect may have more electrons to lose. So a level may be missing where the Fermi level is low.", "In such a compound of Ta, HSE06's gap may be too wide as well as too narrow, and the levels' depths err with it.", "At a charge of +1 it has pushed one Li so far that it may have taken that atom's site, and left that atom as the interstitial. The two may then cost less apart."], "on DD-RSH-CAM": ["Our DFT code then relaxed the perfect cell and eight of the defect's structures in DD-RSH-CAM, on the same lattice. The perfect cell's atoms moved by up to 0.04 Å, which gained 0.30 eV, and the defect's structures were given the same moves beforehand. The valence-band top and the gap of 6.54 eV are DD-RSH-CAM's by our DFT code for the crystal's own cell, whose atoms were relaxed likewise, but on a k-mesh and with its symmetry kept. That narrowed the gap by 0.01 eV. DD-RSH-CAM's share of exact exchange falls from 100% at short range to 22% at long range, which is the inverse of the crystal's electronic permittivity, and is half way between at 0.3 Å. Where a band edge is made of d levels whose shell isn't full, DD-RSH-CAM's gap can be far too wide: by 1 to 3 eV in the monoxides from MnO to NiO (Liu et al., 2020, J. Phys.: Condens. Matter 32, 015502). In our tests it is 0.7 eV too wide in TiO₂, whose shell is empty, and in LiCoO₂, whose cobalt has no moment, it is 6.5 eV where HSE06 gives 4.2.", "At each structure's end our DFT code searched for a lower electronic state, with the net spin free. The atoms were held in that search, so it can miss a state that is lower only once they have moved. For the states that count it found none more than 0.03 eV lower.", "Last, this hybrid relaxed the defect straight from each supplied structure. At +5 that gave the state that counts, whose gain on relaxing is from there.", "With r²SCAN, VASP also relaxed the states that are stable or nearly so in a larger supercell, of 190 atoms whose images lie 13.7 Å apart, and corrected them likewise. That changed their energies by −0.06 eV at +5, +0.01 eV at +4, −0.01 eV at +3, −0.02 eV at +2, −0.07 eV at +1, −0.12 eV at 0 and −0.09 eV at −1. DD-RSH-CAM wasn't run in that cell, and its energies at those charges are given the same changes. Any other charge takes the change of the nearest one that was repeated.", "As the Fermi level rises through the gap, the defect's charge goes from +5 to +1, then −1. (+5/+1) lies 2.74 eV above the valence-band top and 3.80 eV below the conduction-band bottom. It takes more than one electron at once (negative U), and there the charge +4 lies 1.22 eV higher, +3 lies 0.15 eV higher and +2 lies 0.33 eV higher. (+1/−1) lies 3.46 eV above the valence-band top and 3.09 eV below the conduction-band bottom. It takes more than one electron at once (negative U), and there the charge 0 lies 0.45 eV higher.", "Counting from the valence-band top, the study from r²SCAN's energies, in HSE06's gap of 5.4 eV, has (+5/+3) at 1.74 eV; (+3/+1) at 1.86 eV; (+1/−1) at 2.68 eV. That puts (+5/+3) 3.70 eV, (+3/+1) 3.57 eV and (+1/−1) 2.76 eV below HSE06's conduction-band bottom.", "At a charge of −1, it has 1 Li at 2.11 Å, 1 O at 2.42 Å and 3 Ta at 2.45 to 2.94 Å, and one O atom has moved 1.5 Å away from it. At a charge of +1, it has 1 O at 1.65 Å, and one Li atom has moved 3.1 Å away from it. At a charge of +5, it has 3 O at 1.46 Å, and one Ta atom has moved 1.9 Å away from it.", "At a charge of +3 it can rearrange, but the best such structure that was found misses being stable by 0.15 eV where it comes nearest: it has 2 O at 1.58 Å, and one Li atom has moved 3.1 Å away from it.", "The defect's own relaxation in DD-RSH-CAM gained 0.14 eV at +5, 0.43 eV at +4, 0.28 eV at +3, 0.23 eV at +2, 0.30 eV at +1, 0.09 eV at 0 and 0.11 eV at −1.", "The following capture's numbers are only for information, and aren't settled, since one of its two states isn't counted as stable. At a charge of 0 the defect can capture an electron from the conduction-band bottom, which frees 3.53 eV. The atoms then move, by 5.2 amu^½ Å in mass-weighted distance, and give 1.97 eV to phonons, so the emission peaks at 1.56 eV. Of that relaxation, 0.39 eV is the correction for the cell's size, mostly for the ions' polarisation beyond it. The motion and its forces are only those within the cell. By the forces that set off that motion, the phonons' mean energy is 52 meV, and so the Huang–Rhys factor is 38. That makes the band 0.75 eV wide at half its height in the cold, and 0.86 eV at 300 K. The two states' parabolas cross 0.31 eV up, which is the classical barrier to capture without light. Any error in DD-RSH-CAM's gap passes into these energies. The two charges' structures weren't found in matching places and orientations, and copies that are alike in the crystal can differ in energy in this supercell at its one k-point. So the final state was relaxed again from its copy nearest the initial structure, and ended 0.05 eV higher. The forces lead towards that copy, so the relaxation and distance above are to it. This capture is at the level (0/−1), 3.01 eV above the valence-band top and 3.53 eV below the conduction-band bottom. That isn't among the levels above, since the state at a charge of 0 misses being stable by 0.45 eV where it comes nearest. In that state, with one unpaired electron and 67% of the atoms' spin on one O, it has 2 Li at 2.12 to 2.57 Å, 2 O at 2.13 to 2.59 Å and 2 Ta at 2.45 to 2.62 Å, and one O atom has moved 1.3 Å away from it.", "At a charge of +5 the correction for the cell's size is 1.0 eV. It takes the charge as a point, and hasn't been tested here at so high a charge, so what rests on that state is less sure than usual. The study stops at a charge of +5, though the defect may have more electrons to lose. So a level may be missing where the Fermi level is low.", "At a charge of +1 it has pushed one Li so far that it may have taken that atom's site, and left that atom as the interstitial. The two may then cost less apart."]}, "run_times": ["HSE06 single point, with a search for lower states, in our DFT code (80 atoms): 482 s on 8 vCPUs (AMD EPYC).", "HSE06 relaxation, with a search for lower states, in our DFT code, 9 runs (80 to 81 atoms): 239 to 2,042 s each on 8 vCPUs (AMD EPYC, Intel Xeon).", "HSE06 band edges of the host in our DFT code (10 atoms): 16 s on 16 vCPUs (AMD EPYC).", "HSE06 relaxation of the host's own cell in our DFT code (10 atoms): 72 s on 8 vCPUs (Intel Xeon).", "HSE06 band edges of the host in our DFT code (10 atoms): 183 s on 8 vCPUs (Intel Xeon).", "DD-RSH-CAM single point, with a search for lower states, in our DFT code, 2 runs (80 to 81 atoms): 317 to 613 s each on 8 vCPUs (AMD EPYC, Intel Xeon).", "DD-RSH-CAM relaxation, with a search for lower states, in our DFT code, 9 runs (80 to 81 atoms): 610 to 3,843 s each on 8 vCPUs (AMD EPYC, Intel Xeon).", "DD-RSH-CAM band edges of the host in our DFT code (10 atoms): 32 s on 16 vCPUs (AMD EPYC).", "DD-RSH-CAM relaxation of the host's own cell in our DFT code (10 atoms): 115 s on 8 vCPUs (AMD EPYC).", "DD-RSH-CAM band edges of the host in our DFT code (10 atoms): 120 s on 8 vCPUs (AMD EPYC).", "HSE06 relaxation, with a search for lower states, in our DFT code (81 atoms): 20 s on one H100.", "DD-RSH-CAM relaxation, with a search for lower states, in our DFT code (81 atoms): 37 s on one H100.", "HSE06 single point of a reference in our DFT code (2 atoms): 6 s on 8 vCPUs (AMD EPYC).", "r²SCAN single point, with a search for lower states, in our DFT code, 5 runs (80 to 81 atoms): 44 to 85 s each on 8 vCPUs (AMD EPYC, AMD EPYC 9755, Intel Xeon).", "r²SCAN single point of a reference in our DFT code (2 atoms): 4 s on 8 vCPUs (AMD EPYC).", "G₀W₀ of the host in our DFT code (10 atoms): 7 s on 16 vCPUs (AMD EPYC).", "G₀W₀ of a doped supercell in our DFT code, 3 runs (81 atoms): 65 to 68 s each on 16 vCPUs (AMD EPYC)."]}